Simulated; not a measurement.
{"formula": "ZnInGaS4", "space_group": "I-4", "property": "band gap", "method": {"name": "HSE06, without phonons or spin–orbit coupling, but for the values that name the coupling", "program": "dft", "known_error": "In our tests on 150 semiconductors to which it gave 1 to 4 eV, HSE06 missed the measured gap by 0.3 eV on average, and was up to about 1 eV too narrow in ionic ones."}, "values": {"band_gap_eV": 3.05, "gap_type": "direct", "valence_top_at": "Γ", "conduction_bottom_at": "Γ", "least_direct_gap_eV": 3.05, "band_gap_with_spin_orbit_eV": 3.03}, "structure": {"cell": {"a": 5.522, "c": 10.468}, "sites": [["Zn", "2a", 0, 0, 0], ["In", "2b", 0, 0, 0.5], ["Ga", "2c", 0, 0.5, 0.25], ["S", "8g", 0.2374, 0.2412, 0.1348]], "relaxed_in": "r²SCAN", "starting_structure": "a calculated one, made by putting other elements into a structure from the Materials Project or the Crystallography Open Database and relaxing it with the learned potential PET-OMat"}, "ground_state": {"method": "r²SCAN", "program": "dft", "energy_above_hull_meV_per_atom": 3, "band_gap_eV": 2.46, "magnetic_order": "none"}, "notes_on_the_results": {"notes": ["The gap with spin–orbit coupling is HSE06's, less the 0.02 eV that the coupling takes from the gap in r²SCAN on this structure."]}, "run_times": {"this_property": ["HSE06 single point with band energies (7 atoms, 4×4×4 k-mesh, bands at 1 k-point): 18 s on 16 vCPUs (AMD EPYC).", "r²SCAN+SOC single point with band energies (7 atoms, 4×4×4 k-mesh, with a search for the band edges over many further k-points): 12 s on 16 vCPUs (AMD EPYC).", "Together these used 8.0 vCPU-minutes.", "Of these, the runs added for a study of the band edges with spin–orbit coupling (methods run: r²SCAN+SOC) used 3.2 vCPU-minutes.", "A calculation may also rest on runs that weren't added for it."]}}